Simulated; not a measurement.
{"material": "amorphous SiO₂/largely crystalline HfO₂ with an oxide layer of 50% Rb and 50% Sr, at 10.9×10¹⁴ cations/cm²", "family": "thinner and thicker dipole layers between amorphous silica and largely crystalline hafnia", "design": {"dopant": "Rb", "codopant": "Sr", "share": 50, "cations": 12}, "added_cations_1e14_per_cm2": {"Rb": 5.44, "Sr": 5.44}, "method": "Learned potentials made this structure. NEP89 quenched the two films, and PET-MAD relaxed them, and then, with every mass set to 25 u, melted the middle of the stack at 5000 K, held it at 3200 K for 4.5 ps, cooled it to 1400 K in 9 ps and then to 100 K, and relaxed it. r²SCAN at 500 eV (PAW, Γ point, dipole correction) then relaxed it for up to 12 steps, towards 0.12 eV/Å. Atoms tagged 0 stayed where the potentials put them, and those tagged 2 moved as one body. The undoped stacks' and crystalline oxides' values were calculated beforehand in the DFT code, with the same PAW files. A threshold shift is the vacuum step of a blank, which is the same stack with a layer of HfO₂, less this stack's. The blank's layer has as many cations as this one. What HSE06 adds to the blank is taken from a blank with eight. No cell was tested for whether bonds still join the silica to the hafnia.", "check_against_measurements": "At this dose the method failed its check. With La, Al and Y, mean shifts from the blank were 0.37 V off, where predicting no shift gives 0.29, though the three came out in the measured order. From the stack with no layer, which wasn't the check's zero, they were 0.20 V off. The measured values were interpolated or scaled from other doses, and the other elements and quantities are unchecked at this one. No measured shift was compared for Rb. Measured with Sr alone, in other stacks: the most negative of five caps of unknown dose (Kirsch et al., Applied Physics Letters, 2008), whose shifts were 0.25 to 0.6 V in size (Sivasubramani et al., VLSI Symposium 2007).", "limits": "There is no silicon channel, gate metal or fixed charge, and the layer was put at the interface by hand. The potentials have no explicit long-range electrostatics. PET-MAD's energies favour large dipoles more than r²SCAN's do, so it probably exaggerates differences between layers. The slab's free faces can set its gap. The melt's height is fixed by an assumed volume for each oxide, which the added thickness mostly repeats.", "note": "This is one small glass. Its step scatters from glass to glass by 0.6 to 1.2 V, depending on the layer, so only the mean of many is a prediction. A state's shares are as the DFT code divides it among the atoms, and another division would give other shares.", "zero_of_the_shifts": "The blank only adds HfO₂ to HfO₂, which should shift nothing, yet its vacuum step lies 0.41 ± 0.05 V from that of the stack with no layer, for an unknown cause. So the zero of these shifts is unsure by about that much, and those from the blank were mostly more negative than the measured ones.", "threshold_shift_of_all_cells_V": {"mean": -2.36, "standard_error": 0.113, "cells": 120, "mean_from_the_stack_with_no_layer": -1.944}, "r2SCAN": {"vacuum_step_hafnia_less_silica_eV": 0.784, "slab_gap_eV": 3.018, "highest_filled_state_shares": {"O": 0.94, "Si": 0.0, "Hf": 0.04, "Sr": 0.02, "Rb": 0.0}, "lowest_empty_state_shares": {"O": 0.63, "Si": 0.32, "Hf": 0.0, "Sr": 0.01, "Rb": 0.04}, "threshold_shift_V": -2.334, "largest_force_left_eV_per_angstrom": 0.558, "dopants": {"Rb": {"effective_coordination_number": 5.52, "oxygen_bond_angstrom": 2.885, "share_of_its_oxygens_on_Si": 0.9, "share_of_its_oxygens_on_Hf": 0.1}, "Sr": {"effective_coordination_number": 5.14, "oxygen_bond_angstrom": 2.508, "share_of_its_oxygens_on_Si": 0.46, "share_of_its_oxygens_on_Hf": 0.67}}, "Si_O_Si_bridges": 42, "oxygens_on_one_Si": 12, "O_O_bonds": 0}, "structure_from_the_learned_potentials": {"cell_angstrom": [10.5, 10.5, 31.0], "elements": "O Si O Si O O O Si O O Si Si O O Si Si O Si O Si O O O O O O Si O O Si Si O Si O O O O O O O O O Si O Si Si Si Si O O O O O O O O Si Si O O O O Si Si O O Si O O O O Si O O Hf O Hf O O O O O O O Hf Hf O Hf O O O O O O O O O O O Hf O Hf O O O Hf Hf O Hf O Hf O O O O Hf O O O O O Hf Hf Hf O Hf O Hf O O O O O Hf Hf O Hf Hf Hf O Hf O Hf O Sr O O Sr Rb Rb Sr O O O Sr Rb O Rb Sr Rb O O Rb O Sr", "tags": "100110101110011100010110001110011100100000011001011110001000101100111110121121111111111222122111222222212111222122212121222111112221211222211122111111111111111111111", "positions_angstrom": [[5.417, 0.825, 12.282], [8.084, 5.656, 6.822], [2.458, 1.23, 8.018], [0.903, 1.427, 12.098], [4.091, 6.338, 10.195], [4.621, 7.228, 5.727], [2.632, 3.137, 10.003], [8.967, 0.831, 7.406], [6.469, 8.017, 15.372], [3.695, 7.282, 12.748], [3.056, 3.43, 11.532], [7.81, 8.662, 7.023], [7.625, 8.585, 8.656], [8.368, 6.768, 10.849], [3.122, 6.49, 11.547], [6.745, 9.314, 9.81], [8.011, 5.58, 8.45], [2.859, 3.557, 5.989], [8.404, 7.239, 6.495], [7.37, 7.479, 11.932], [5.014, 1.647, 7.464], [8.153, 8.688, 12.644], [10.037, 2.233, 11.695], [6.356, 9.006, 6.391], [0.539, 3.223, 8.186], [4.599, 8.04, 8.19], [5.9, 2.128, 11.587], [9.158, 4.397, 10.606], [6.242, 8.173, 10.896], [5.016, 5.669, 6.141], [3.93, 6.607, 8.616], [7.544, 10.409, 10.683], [1.222, 7.395, 9.422], [2.694, 4.959, 11.938], [9.648, 1.973, 6.457], [4.716, 5.544, 7.719], [1.281, 0.8, 10.565], [10.43, 6.488, 9.174], [6.643, 5.344, 6.057], [5.637, 10.237, 8.98], [2.336, 6.854, 8.374], [2.965, 3.714, 7.6], [6.07, 1.26, 8.611], [7.325, 2.911, 11.879], [7.33, 6.734, 14.904], [10.417, 3.417, 6.667], [4.815, 8.59, 6.661], [8.526, 10.173, 12.002], [9.85, 0.458, 8.7], [9.877, 9.759, 11.152], [8.473, 0.618, 13.233], [2.143, 2.493, 12.454], [1.761, 7.188, 10.935], [3.967, 4.629, 5.394], [7.546, 1.38, 7.964], [0.984, 8.976, 9.266], [3.31, 0.82, 18.368], [3.644, 0.997, 6.876], [3.87, 9.921, 6.446], [9.304, 4.615, 6.437], [4.656, 3.289, 11.825], [1.226, 3.705, 5.685], [9.059, 5.775, 9.76], [8.928, 3.398, 12.012], [8.76, 9.914, 6.618], [3.258, 1.998, 5.629], [0.207, 10.278, 9.881], [8.906, 7.078, 15.138], [5.871, 2.162, 9.911], [9.222, 4.106, 13.388], [1.017, 0.401, 13.28], [2.073, 2.758, 8.552], [8.304, 1.554, 16.94], [3.147, 9.135, 23.784], [8.32, 3.803, 19.961], [8.318, 7.774, 21.933], [1.395, 8.021, 24.07], [1.29, 7.861, 17.959], [4.731, 0.048, 21.677], [6.53, 4.981, 19.829], [6.563, 7.732, 19.947], [10.093, 10.278, 19.669], [4.89, 2.575, 21.912], [8.568, 5.274, 21.331], [3.046, 1.251, 21.543], [3.029, 6.339, 21.338], [8.504, 0.066, 21.629], [10.146, 0.108, 25.173], [8.394, 4.206, 25.599], [4.893, 4.205, 25.606], [0.507, 2.484, 17.012], [8.397, 1.4, 25.548], [1.397, 9.46, 25.596], [3.446, 4.974, 19.64], [10.023, 7.742, 19.933], [1.231, 5.356, 21.032], [10.144, 9.136, 23.783], [8.394, 9.458, 25.599], [4.894, 6.648, 25.549], [3.146, 5.355, 25.175], [10.142, 1.358, 23.588], [3.147, 0.105, 25.175], [1.392, 6.65, 25.542], [8.305, 2.591, 21.896], [1.391, 1.401, 25.545], [10.253, 1.132, 21.352], [10.21, 6.543, 21.524], [9.887, 2.358, 19.782], [6.645, 0.106, 25.175], [3.148, 3.886, 23.784], [8.393, 2.77, 24.073], [1.588, 10.481, 21.22], [6.641, 3.887, 23.785], [3.147, 1.359, 23.593], [4.896, 9.456, 25.602], [10.008, 0.925, 17.79], [6.64, 6.609, 23.593], [1.4, 7.723, 21.961], [6.642, 9.137, 23.783], [1.409, 2.464, 21.927], [10.145, 6.608, 23.588], [8.394, 8.021, 24.073], [6.644, 5.355, 25.177], [1.342, 8.897, 19.514], [4.864, 5.267, 21.741], [8.366, 9.108, 20.093], [4.963, 7.736, 21.997], [4.976, 9.018, 20.428], [1.398, 4.208, 25.599], [3.146, 6.609, 23.591], [4.898, 1.399, 25.551], [8.218, 9.259, 18.095], [8.396, 6.647, 25.543], [4.932, 3.851, 20.305], [6.679, 6.381, 21.448], [10.146, 3.884, 23.784], [4.895, 8.019, 24.074], [1.397, 2.77, 24.071], [10.146, 5.356, 25.172], [3.206, 7.92, 20.055], [6.733, 1.214, 21.491], [3.449, 2.01, 19.586], [4.894, 2.768, 24.075], [6.644, 1.361, 23.591], [8.516, 9.686, 15.207], [3.847, 1.351, 16.953], [10.483, 10.239, 16.349], [1.25, 3.847, 19.042], [6.186, 4.804, 10.138], [5.108, 6.74, 17.652], [6.374, 0.661, 17.882], [6.63, 10.261, 20.069], [6.613, 2.446, 19.794], [6.927, 6.526, 13.147], [8.841, 3.695, 15.901], [0.078, 6.52, 13.14], [4.264, 10.065, 18.805], [4.719, 9.446, 14.057], [9.572, 7.167, 17.546], [4.703, 4.878, 14.214], [9.242, 4.711, 18.465], [1.796, 0.241, 18.414], [3.547, 9.803, 10.897], [6.934, 5.338, 15.601], [1.741, 1.045, 15.497]]}, "structure_after_r2SCAN": {"cell_angstrom": [10.5, 10.5, 31.0], "elements": "O Si O Si O O O Si O O Si Si O O Si Si O Si O Si O O O O O O Si O O Si Si O Si O O O O O O O O O Si O Si Si Si Si O O O O O O O O Si Si O O O O Si Si O O Si O O O O Si O O Hf O Hf O O O O O O O Hf Hf O Hf O O O O O O O O O O O Hf O Hf O O O Hf Hf O Hf O Hf O O O O Hf O O O O O Hf Hf Hf O Hf O Hf O O O O O Hf Hf O Hf Hf Hf O Hf O Hf O Sr O O Sr Rb Rb Sr O O O Sr Rb O Rb Sr Rb O O Rb O Sr", "tags": "100110101110011100010110001110011100100000011001011110001000101100111110121121111111111222122111222222212111222122212121222111112221211222211122111111111111111111111", "positions_angstrom": [[5.552, 0.838, 12.488], [8.084, 5.656, 6.822], [2.458, 1.23, 8.018], [0.978, 1.462, 11.999], [4.069, 6.359, 10.198], [4.621, 7.228, 5.727], [2.632, 3.215, 9.986], [8.967, 0.831, 7.406], [5.882, 8.117, 14.919], [3.574, 7.537, 12.654], [3.097, 3.487, 11.514], [7.81, 8.662, 7.023], [7.625, 8.585, 8.656], [8.332, 6.825, 10.807], [3.108, 6.552, 11.568], [6.754, 9.349, 9.777], [8.011, 5.58, 8.45], [2.859, 3.557, 5.989], [8.404, 7.239, 6.495], [7.24, 7.521, 11.827], [5.014, 1.647, 7.464], [8.049, 8.693, 12.597], [10.12, 2.308, 11.674], [6.356, 9.006, 6.391], [0.539, 3.223, 8.186], [4.599, 8.04, 8.19], [5.947, 2.096, 11.639], [9.137, 4.424, 10.576], [6.166, 8.23, 10.782], [5.016, 5.669, 6.141], [3.93, 6.607, 8.616], [7.579, 10.42, 10.651], [1.222, 7.387, 9.429], [2.82, 4.999, 12.018], [9.648, 1.973, 6.457], [4.716, 5.544, 7.719], [1.292, 0.856, 10.457], [10.43, 6.488, 9.174], [6.643, 5.344, 6.057], [5.637, 10.237, 8.98], [2.336, 6.854, 8.374], [2.965, 3.714, 7.6], [6.07, 1.26, 8.611], [7.373, 2.894, 11.837], [6.554, 6.693, 14.56], [10.417, 3.417, 6.667], [4.815, 8.59, 6.661], [8.57, 10.137, 11.961], [9.85, 0.458, 8.7], [9.906, 9.714, 11.119], [8.628, 0.669, 13.114], [2.167, 2.548, 12.417], [1.682, 7.095, 10.94], [3.967, 4.629, 5.394], [7.546, 1.38, 7.964], [0.984, 8.976, 9.266], [2.239, 1.194, 17.98], [3.644, 0.997, 6.876], [3.87, 9.921, 6.446], [9.304, 4.615, 6.437], [4.668, 3.206, 11.798], [1.226, 3.705, 5.685], [9.05, 5.813, 9.758], [8.953, 3.425, 11.967], [8.76, 9.914, 6.618], [3.258, 1.998, 5.629], [0.224, 10.273, 9.86], [8.143, 6.653, 14.985], [5.874, 2.099, 9.954], [9.188, 4.187, 13.324], [1.209, 0.331, 13.078], [2.073, 2.758, 8.552], [7.199, 1.98, 16.546], [2.018, 9.562, 23.381], [7.208, 4.224, 19.606], [7.197, 8.198, 21.521], [0.266, 8.448, 23.666], [0.206, 8.319, 17.519], [3.577, 0.438, 21.263], [5.431, 5.386, 19.442], [5.439, 8.124, 19.56], [8.977, 10.667, 19.29], [3.762, 2.974, 21.511], [7.454, 5.699, 20.964], [1.933, 1.657, 21.154], [1.92, 6.768, 20.961], [7.392, 0.49, 21.251], [9.017, 0.535, 24.769], [7.265, 4.633, 25.195], [3.764, 4.632, 25.203], [-0.549, 2.841, 16.733], [7.268, 1.827, 25.144], [0.268, 9.887, 25.193], [2.346, 5.385, 19.241], [8.922, 8.151, 19.54], [0.128, 5.776, 20.67], [9.016, 9.563, 23.38], [7.265, 9.885, 25.195], [3.766, 7.075, 25.146], [2.018, 5.782, 24.771], [9.013, 1.785, 23.185], [2.018, 0.532, 24.772], [0.263, 7.077, 25.138], [7.175, 3.02, 21.49], [0.262, 1.828, 25.142], [9.147, 1.53, 20.977], [9.102, 6.953, 21.138], [8.745, 2.72, 19.395], [5.516, 0.533, 24.772], [2.019, 4.313, 23.38], [7.264, 3.197, 23.669], [0.476, 10.897, 20.808], [5.512, 4.314, 23.382], [2.018, 1.786, 23.189], [3.767, 9.884, 25.199], [8.846, 1.364, 17.506], [5.511, 7.036, 23.19], [0.279, 8.152, 21.543], [5.514, 9.564, 23.379], [0.288, 2.884, 21.499], [9.016, 7.035, 23.185], [7.265, 8.448, 23.669], [5.515, 5.782, 24.773], [0.233, 9.272, 19.132], [3.753, 5.666, 21.354], [7.248, 9.507, 19.744], [3.822, 8.129, 21.59], [3.852, 9.406, 20.027], [0.269, 4.635, 25.195], [2.017, 7.036, 23.188], [3.77, 1.826, 25.148], [6.983, 9.659, 17.742], [7.268, 7.074, 25.139], [3.822, 4.28, 19.935], [5.565, 6.79, 21.065], [9.017, 4.311, 23.38], [3.766, 8.446, 23.67], [0.268, 3.197, 23.668], [9.017, 5.783, 24.768], [2.084, 8.331, 19.654], [5.606, 1.632, 21.112], [2.357, 2.392, 19.166], [3.765, 3.196, 23.672], [5.515, 1.788, 23.188], [7.28, 10.184, 14.962], [2.784, 1.699, 16.54], [9.259, 10.555, 16.123], [0.165, 4.222, 18.778], [6.183, 4.848, 10.263], [4.384, 6.974, 17.19], [5.318, 1.071, 17.603], [5.513, 10.66, 19.738], [5.492, 2.853, 19.404], [6.568, 6.499, 12.822], [8.076, 4.163, 15.649], [-0.161, 6.696, 13.353], [3.213, 10.442, 18.366], [3.632, 9.536, 14.326], [8.478, 7.571, 17.21], [4.057, 3.553, 14.684], [8.209, 5.13, 18.164], [0.732, 0.606, 18.003], [3.632, 9.829, 11.007], [5.833, 5.387, 15.189], [0.579, 1.203, 15.304]]}, "run_times": ["melt and quench of 2 cells with the learned potential PET-MAD, 64 runs (165 atoms): 2,137 to 5,387 s each on 4 vCPUs (AMD EPYC, Intel Xeon).", "r²SCAN relaxation, 121 runs (165 atoms): 129 to 1,321 s each on 16 vCPUs (AMD EPYC, Intel Xeon).", "HSE06 single point, 4 runs (165 atoms): 450 to 978 s each on 16 vCPUs (AMD EPYC, Intel Xeon)."]}